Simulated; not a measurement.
{"formula": "CaGe5Br12", "space_group": "C2/m", "property": "spin–orbit splittings at the band edges", "method": {"name": "r²SCAN with spin–orbit coupling", "program": "dft", "known_error": "In our tests on 11 semiconductors with no atom heavier than tellurium, r²SCAN's split-off energies were typically 5% under the measured ones (in Carrier and Wei, arXiv:cond-mat/0403409), while its gaps are usually too narrow, and its spin splittings have had only one test against measurement (Sakano et al., arXiv:1205.3005)."}, "notes": ["The bands, and so the gap, were made self-consistent with spin–orbit coupling, with no atom moved.", "The crystal has an inversion, which with time reversal keeps every level twofold, so no band's spins are split.", "Coordinates of k are in the reciprocal axes of the conventional cell.", "The remaining notes are on the crystal's structure and ground state.", "The gap of a halide in r²SCAN+rVV10 is typically 25 to 35% too narrow, by our tests."], "structure": {"cell": {"a": 6.983, "b": 12.095, "c": 12.841, "beta": 100.44}, "sites": [["Ca", "2a", 0, 0, 0], ["Ge", "2d", 0, 0.5, 0.5], ["Ge", "4g", 0, 0.3333, 0], ["Ge", "4h", 0, 0.1669, 0.5], ["Br", "4i", 0.1248, 0, 0.3734], ["Br", "4i", 0.2982, 0, 0.8725], ["Br", "8j", 0.1246, 0.3332, 0.3742], ["Br", "8j", 0.2128, 0.1704, 0.1274]], "relaxed_in": "r²SCAN+rVV10", "starting_structure": "a calculated one from the Alexandria database"}, "values": {"r²SCAN_gap_without_the_coupling_eV": 2.54, "r²SCAN_gap_with_the_coupling_eV": 2.51, "valence_top_at": "zone-boundary point k = (0, 1, 0)", "conduction_bottom_at": "Γ", "valence_spin_splitting_meV": 0, "valence_spin_splitting_coefficient_α_eV_Å": 0, "conduction_spin_splitting_meV": 0, "conduction_spin_splitting_coefficient_α_eV_Å": 0}, "ground_state": {"method": "r²SCAN+rVV10", "program": "dft", "energy_above_hull_meV_per_atom": 14, "magnetic_order": "none"}, "notes_on_the_results": {"notes": ["Without the coupling, neither edge is a threefold level that lies clear of the other bands, so no split-off energy is given."]}, "run_times": {"this_property": ["r²SCAN single point (18 atoms, 24 k-points): 7 s on 4 vCPUs (AMD EPYC).", "r²SCAN single point (18 atoms, 75 k-points): 9 s on 16 vCPUs (Intel Xeon).", "r²SCAN single point with band energies, 2 runs (18 atoms, 24 k-points): 7 s (bands at 56 k-points) and 17 s (bands at 47 k-points) on 16 vCPUs.", "r²SCAN+SOC single point with band energies (18 atoms, 24 k-points, with a search for the band edges over many further k-points): 13 s on 16 vCPUs (AMD EPYC).", "Together these used 13 vCPU-minutes."]}}